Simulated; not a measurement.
{"formula": "Ta2W2O11", "space_group": "R-3m", "property": "Seebeck coefficient against doping and temperature", "of": {"carriers": "holes"}, "method": {"name": "Boltzmann equation at a constant relaxation time, on r²SCAN's bands with spin–orbit coupling and without rVV10", "program": "The DFT code and BoltzTraP2 26.3.1", "known_error": "In our only tests with gaps over 1 eV in r²SCAN, on three oxides and TiCoSb, whose gaps reach 2.2 eV, it fell short of all 14 measured coefficients, typically by a third. Our checks add no k-points between the lines that a note describes, so a value can occasionally be off by several times what they show, above all where many bands cross near an edge, as in a supercell."}, "notes": ["Each mass is that of one parabolic band with as many holes and the same conductivity or Seebeck coefficient.", "The values without an axis are for grains of all orientations side by side.", "While one sign of carrier conducts, the coefficient depends on how the relaxation time changes with energy, and not on its length. The second set of values has scattering in proportion to the density of states, which in doped crystals missed measurements by more, nearly always falling short, and sometimes had the wrong sign.", "Doping only moves the Fermi level in the static crystal's bands, which is crude at 10²¹ per cm³. Phonon drag and polarons are left out, and whether the crystal can be so doped or so heated isn't calculated.", "The remaining notes are on the crystal's structure and ground state.", "In a wide-gap oxide of Ti, V, Nb, Ta, Mo or W, the gap in r²SCAN+rVV10 is typically 0 to 15% below the measured edge of absorption, by our tests.", "With spin–orbit coupling a gap in r²SCAN+rVV10 is usually too narrow, so it needn't be nearer the real one than the gap without."], "caution": "Some of these results are doubtful; see the notes after them.", "values": {"net_doping_per_cm3": [1e+18, 1e+19, 1e+20, 1e+21], "seebeck_coefficient_microvolt_per_K": {"300 K": [798, 600, 401, 202], "600 K": [839, 640, 442, 241], "900 K": [864, 665, 466, 267]}, "seebeck_coefficient_with_scattering_by_density_of_states_microvolt_per_K": {"300 K": [797, 598, 401, 210], "600 K": [845, 647, 448, 248], "900 K": [865, 667, 468, 268]}, "seebeck_coefficient_by_axis_microvolt_per_K": {"a": {"300 K": [801, 603, 404, 205], "600 K": [839, 641, 442, 242], "900 K": [862, 663, 465, 265]}, "c": {"300 K": [766, 568, 369, 168], "600 K": [830, 631, 433, 237], "900 K": [884, 686, 488, 293]}}, "conductivity_over_relaxation_time_1e18_per_ohm_m_s": {"300 K": [0.0074, 0.074, 0.74, 7.1], "600 K": [0.0059, 0.059, 0.59, 5.7], "900 K": [0.0049, 0.049, 0.48, 4.7]}, "conductivity_over_relaxation_time_by_axis_1e18_per_ohm_m_s": {"a": {"300 K": [0.01, 0.1, 1.0, 9.7], "600 K": [0.0082, 0.082, 0.81, 7.9], "900 K": [0.0067, 0.067, 0.67, 6.5]}, "c": {"300 K": [0.0021, 0.021, 0.21, 1.8], "600 K": [0.0014, 0.014, 0.14, 1.3], "900 K": [0.0012, 0.012, 0.12, 1.1]}}, "fermi_level_below_the_valence_band_top_eV": {"300 K": [-0.18, -0.12, -0.06, 0.0], "600 K": [-0.41, -0.29, -0.17, -0.05], "900 K": [-0.66, -0.48, -0.3, -0.11]}, "conductivity_mass_in_electron_masses": {"300 K": [3.8, 3.8, 3.8, 4.0], "600 K": [4.8, 4.8, 4.8, 5.0], "900 K": [5.8, 5.8, 5.8, 6.0]}, "seebeck_mass_in_electron_masses": {"300 K": [11, 11, 10, 9.8], "600 K": [7.2, 7.2, 7.2, 6.8], "900 K": [5.9, 5.8, 5.8, 5.6]}, "highest_power_factor_over_relaxation_time_1e10_W_per_m_K2_s": {"300 K": 29, "600 K": 33, "900 K": 33}, "doping_at_that_power_factor_per_cm3": {"300 K": 1e+21, "600 K": 1e+21, "900 K": 1e+21}, "seebeck_coefficient_at_that_power_factor_microvolt_per_K": {"300 K": 202, "600 K": 241, "900 K": 267}, "gap_of_these_bands_eV": 3.21}, "structure": {"cell": {"a": 5.644, "c": 24.981}, "sites": [["Ta", "6c", 0, 0, 0.1271], ["W", "6c", 0, 0, 0.3843], ["O", "6c", 0, 0, 0.3153], ["O", "9d", 0.5, 0, 0.5], ["O", "18h", 0.1611, 0.8389, 0.0754]], "relaxed_in": "r²SCAN+rVV10", "starting_structure": "a calculated one from the Open Quantum Materials Database"}, "ground_state": {"method": "r²SCAN+rVV10", "program": "dft", "energy_above_hull_meV_per_atom": 58, "magnetic_order": "none"}, "notes_on_the_results": {"notes": ["The bands have a gap of 3.21 eV, against a gap of 3.37 eV without spin–orbit coupling.", "Within 0.3 eV of their top, the valence bands have maxima at the zone-boundary point k = (0, 0, 1.5) (one valley), at the zone-boundary point k = (0, 0, 1.5) (one valley, shared by 2 bands, 0.02 eV lower), at a point near k = (0, 0.33, 0.31) (6 valleys, 0.16 eV lower) and at Γ (one valley, 0.23 eV lower). Here k is in the reciprocal axes of the conventional cell. Valleys with a barrier of under 15 meV between them count as one. Where two bands cross, the interpolation can make the crossing look like a valley.", "The sums count the calculated bands' states within 1.2 eV of the band edges, with BoltzTraP2's limit on the Fermi function's argument (fd._FD_XMAX) set to 60. For the second set, our script finds the mean squared velocity at each energy in bins of 0.005 meV, on up to eight randomly shifted k-meshes.", "BoltzTraP2 interpolated the bands from 319 k-points that symmetry leaves distinct, and misses further points near the edges by about 1 meV. The crystal's lattice planes lie up to 8.3 Å apart, so each k-point near a band edge was put on a line of 16 across the zone, at right angles to those planes. As a check, the sums were repeated with lines of half as many, and with a Fourier series that is smoother from one line to the next, each time with other random shifts. That changes the given tables of Seebeck coefficients and conductivities by 1% or less, with a coefficient's size taken as at least 86 μV/K and at most 500.", "The highest power factor is sought among the dopings of 10¹⁷ to 10²¹ per cm³ that give the coefficient the carriers' own sign, and leave the Fermi level within 0.5 eV of the gap. At 300, 600 and 900 K it is still rising at one of those limits."]}, "run_times": {"this_property": ["r²SCAN single point, 2 runs (15 atoms): 7 s (49 k-points) and 10 s (196 k-points) on 4 vCPUs (AMD EPYC).", "r²SCAN single point with band energies, 2 runs (15 atoms, 49 k-points): 8 s (bands at 12 k-points) and 11 s (bands at 35 k-points) on 4 vCPUs (AMD EPYC).", "r²SCAN+SOC single point with band energies, 4 runs (15 atoms, 49 k-points): from 8 s (bands at 8 k-points) to 67 s (bands at 193 k-points) on 16 vCPUs, summing to 1.9 min.", "BoltzTraP2, band interpolation and Boltzmann transport, 3 runs (15 atoms, 13 bands): from 22 s (319 irreducible k-points) to 25 s (175 irreducible k-points) on 4 vCPUs (Intel Xeon), summing to 71 s.", "BoltzTraP2, band interpolation and search for valleys (15 atoms, 13 bands, 132 irreducible k-points): 3 s on 4 vCPUs (AMD EPYC).", "Together these used 37 vCPU-minutes."]}}